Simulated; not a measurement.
{"formula": "Ba2RuOsO6", "space_group": "R-3m", "property": "relaxed structure and formation energy", "method": {"name": "r²SCAN", "program": "dft", "known_error": "On oxides and halides in our tests, it missed measured formation enthalpies by 0.07 eV per atom and volumes by 1% on average. Its competing phases and elements may have used any of our builds. Put on one zero, their energies agreed within 0.13 meV per atom in nine of ten, but about one magnetic run in fifty ended in another state."}, "notes": ["A learned potential took the relaxation's first steps, and DFT finished it. No distortion of lower symmetry was looked for, except any that an order of spins or orbitals brings, so the crystal may be unstable against one.", "The values with spin–orbit coupling rest on a further run, with no atom moved and the spins started along c. All the others leave it out.", "The hull is built from a list of measured and predicted phases of these elements, in the same method. Most of those were relaxed by a learned potential and then loosely by DFT, which in a few left the potential's cell as it was.", "In our tests the cohesive energies of 22 transition metals missed by 0.4 eV per atom on average, and a compound carries its elements' errors in proportion.", "The states at the Fermi level are averaged over about 0.1 eV.", "A label such as Ba1 counts that element's sites, in the structure's order.", "The formation energy is relative to bcc Ba, hcp Ru, hcp Os and O₂ molecules.", "Our list of phases has no other structure of this formula, so none was compared.", "Without a U, r²SCAN can turn an insulating oxide or halide with moments into a metal.", "The magnetic orders were compared without spin–orbit coupling, which is strong on Os, and can change which is lowest.", "r²SCAN can give a metal moments that are too large, or that the real one lacks, and can choose the wrong order."], "caution": "Some of these results are doubtful; see the notes after them.", "values": {"formation_energy_eV_per_atom": -2.016, "energy_above_hull_meV_per_atom": 7, "cohesive_energy_eV_per_atom": 5.57, "band_gap_eV": 0.0, "states_at_fermi_level_per_eV_per_atom": 0.25, "unenhanced_sommerfeld_coefficient_mJ_per_K2_per_mol_of_atoms": 0.6, "density_g_per_cm3": 8.04, "volume_Å3_per_atom": 13.68, "magnetic_order": "antiferromagnetic", "kind_of_order_is_decided_in_this_method": true, "net_moment_μB_per_formula_unit": 0.0, "formation_energy_with_spin_orbit_eV_per_atom": -2.018, "band_gap_with_spin_orbit_eV": 0.0, "states_at_fermi_level_with_spin_orbit_per_eV_per_atom": 0.31, "dimensions_of_bonding": 3, "is_polar": false, "nearest_neighbours_Å": {"Os–O": 1.95, "Ru–O": 2.05, "Ba–O": 2.85}, "neighbours": {"Ba1 and Ba2": "12 O at 2.85 to 2.97 Å", "Ru": "6 O at 2.05 Å and 1 Os at 2.52 Å [RuO₆ octahedron, angles 83 to 94°]", "Os1": "6 O at 1.95 Å [OsO₆ octahedron]", "Os2": "6 O at 1.98 Å and 2 Ru at 2.52 Å [OsO₆ octahedron, angles 87 to 93°]", "O1 and O2": "1 Os at 1.95 to 1.98 Å, 1 Ru at 2.05 Å (Os–O–Ru 78 to 178°) and 4 Ba at 2.85 to 2.97 Å"}, "shortest_distances_of_other_pairs_Å": {"Ba–Ru": 3.46, "Ba–Os": 3.53}, "lowest_mixture_of_other_formulas": [{"formula": "Ba4Ru3OsO12", "space_group": "R-3m", "share_of_atoms": 0.667, "formation_energy_eV_per_atom": -2.035, "structure_is_by_analogy": true}, {"formula": "Ba2OsO5", "space_group": "Pnma", "share_of_atoms": 0.2, "formation_energy_eV_per_atom": -2.258, "structure_is_by_analogy": true}, {"formula": "Ba2Os3O9", "space_group": "I23", "share_of_atoms": 0.117, "formation_energy_eV_per_atom": -1.839, "structure_is_by_analogy": true}, {"formula": "Os", "share_of_atoms": 0.017}], "energy_above_that_mixture_meV_per_atom": 7}, "structure": {"cell": {"a": 5.769, "c": 28.476}, "sites": [["Ba", "6c", 0, 0, 0.1255], ["Ba", "6c", 0, 0, 0.2879], ["Ru", "6c", 0, 0, 0.4114], ["Os", "3a", 0, 0, 0], ["Os", "3b", 0, 0, 0.5], ["O", "18h", 0.1568, 0.8432, 0.4575], ["O", "18h", 0.16, 0.84, 0.0393]], "relaxed_in": "r²SCAN", "before_relaxation": {"source": "a calculated one from the Alexandria database", "space_group": "R-3m", "cell": {"a": 5.829, "c": 28.889}, "sites": [["Ba", "6c", 0, 0, 0.1255], ["Ba", "6c", 0, 0, 0.2873], ["Ru", "6c", 0, 0, 0.4107], ["Os", "3a", 0, 0, 0], ["Os", "3b", 0, 0, 0.5], ["O", "18h", 0.1562, 0.8438, 0.4563], ["O", "18h", 0.1599, 0.8401, 0.0393]]}}, "notes_on_the_results": {"notes": ["Through its 12 O, Ba1 shares faces with 7 Ba, 3 Ru and 4 Os, and corners with 9 Ba and 3 Ru. Through its 12 O, Ba2 shares faces with 7 Ba, 4 Ru and 3 Os, and corners with 9 Ba and 3 Os. Through its 6 O, Ru shares faces with 7 Ba and 1 Os, and corners with 3 Ba and 3 Os. Through its 6 O, Os1 shares faces with 8 Ba, and corners with 6 Ru. Through its 6 O, Os2 shares faces with 6 Ba and 2 Ru, and corners with 6 Ba.", "The Os ions lie on a symmetry axis and, by a rough count from the net moment, may have their d level partly filled. Uniform strains that split it led to no clearly lower state, but no run started from a Jahn–Teller distortion that alternates from ion to ion. So r²SCAN could have missed a gap that needs such a distortion, or an order of the orbitals or charges.", "It has no gap, as the valence and conduction bands overlap, by at least 0.36 eV.", "With spin–orbit coupling it has no gap, as the valence and conduction bands overlap by at least 0.23 eV. Without it there is none, as they overlap by at least 0.36 eV. The two overlaps come from different k-points, so a change in them needn't all be the coupling's."]}, "run_times": {"relaxation_and_ground_state": ["The learned potential PET-MAD, first guess at the structure, which DFT may not use (20 atoms): 16 s on 4 vCPUs (Intel Xeon).", "r²SCAN single point, 10 runs (20 atoms): from 15 s (64 k-points, light settings) to 39 s (64 k-points, spin-polarised, light settings) on 4 vCPUs (Intel Xeon), summing to 3.7 min.", "r²SCAN single point, 18 runs (spin-polarised): from 8 s (20 atoms, 49 k-points, light settings) to 79 s (40 atoms, 64 k-points, light settings) on 16 vCPUs (Intel Xeon), summing to 8.9 min.", "r²SCAN relaxation, 2 runs (20 atoms, 196 k-points, spin-polarised): 28 s (6 steps) and 36 s (5 steps) on 16 vCPUs (Intel Xeon).", "r²SCAN single point with band energies, 2 runs (40 atoms, 196 k-points, spin-polarised): 2.4 min (bands at 18 k-points) and 2.8 min (bands at 59 k-points) on 16 vCPUs (Intel Xeon).", "r²SCAN single point with density of states (40 atoms, 49 k-points, 392-point k-mesh for the density of states, spin-polarised): 2.0 min on 16 vCPUs (Intel Xeon).", "r²SCAN+SOC single point with density of states (40 atoms, 49 k-points, 392-point k-mesh for the density of states): 3.8 min on 16 vCPUs (Intel Xeon).", "r²SCAN+SOC single point with band energies (40 atoms, 49 k-points, bands at 10 k-points): 2.5 min on 16 vCPUs (Intel Xeon).", "Together these used 6.5 vCPU-hours."]}}